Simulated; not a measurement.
{"formula": "Ni0.083Mg0.917Ta2O6", "space_group": "P4_2/mnm", "property": "random alloy", "of": {"alloy": "Ni1-xMgxTa2O6", "x": 0.917}, "method": {"name": "r²SCAN+U (U = 2.4 eV on Ni) on a special quasirandom cell of 108 atoms, at 0 K and without the entropy of mixing; the gap is HSE06's without spin–orbit coupling, from that cell's highest filled level to its lowest empty one", "program": "The DFT code, and icet 4.0 for the arrangement", "known_error": "In our tests on 44 magnetic insulators of 3d metals, HSE06 missed the measured gap, mostly an edge of absorption, by 0.7 eV on average, and was usually too wide."}, "notes": ["The gap is that of one small arrangement, whose outermost levels may lie on a few atoms, so it can differ in a larger cell.", "In our tests two codes' mixing energies differed by up to 1.3 meV per atom, which here would be 0.15 eV in the interaction parameter.", "r²SCAN+U can choose the wrong magnetic order for an end member, or give one to a crystal that really has none.", "The cell holds a single Ni atom, so it shows an isolated impurity and no clusters.", "The distances are means over each shared site's 6 nearest atoms.", "The formation energy is relative to hcp Mg, Ni's fitted energy, bcc Ta and O₂'s fitted energy."], "values": {"band_gap_eV": 4.43, "mixing_energy_meV_per_atom": 0.0, "interaction_parameter_eV_per_shared_site": -0.001, "formation_energy_eV_per_atom": -3.197, "net_spin_moment_μB_per_atom": 0.02, "mean_sizes_of_spin_moments_in_atomic_spheres_μB": {"Ni": 1.71}, "density_g_per_cm3": 7.86, "volume_Å3_per_atom": 11.39, "volume_above_vegards_law_percent": 0.0, "mean_nearest_neighbour_distances_Å": {"Ni–O": 2.09, "Mg–O": 2.09}}, "structure": {"cell": {"a": 4.724, "c": 9.184}, "sites": [[{"Ni": 0.083, "Mg": 0.917}, "2a", 0, 0, 0], ["Ta", "4e", 0, 0, 0.3321], ["O", "4f", 0.3105, 0.3105, 0], ["O", "8j", 0.2976, 0.2976, 0.3245]], "relaxed_in": "r²SCAN+U", "starting_structure": "one between the relaxed NiTa2O6 and MgTa2O6, both begun in the structure of NiTa2O6, which is a measured one from the Crystallography Open Database"}, "ground_state": {"method": "r²SCAN+U", "program": "dft", "energy_above_hull_meV_per_atom": 6}, "notes_on_the_results": {"notes": ["Among measured and predicted phases the hull is of MgTa2O6 (Pbcn) and NiTa2O6 (P4_2/mnm), and lies 6 meV per atom below the end members in this structure, from which the mixing energy is taken.", "The cell's spins were started in the antiferromagnetic order that was found for NiTa2O6. No other start was tried, so a lower state may exist, and a real alloy's spins may be disordered. The mixing energy is taken from each end member's own lowest state, which for MgTa2O6 has no moments.", "One atom has most of the cell's spin, so the net moment is an isolated impurity's, and tells of no order.", "The structure is the supercell's average, in NiTa2O6's symmetry, and the atoms lie up to 0.02 Å from its sites. A learned potential took the relaxation's first steps, and DFT finished it.", "The MgTa₂O₆ on the hull lies 6 meV per atom below a measured form, which is in space group P4_2/mnm (COD 2002433)."]}, "run_times": {"this_property": ["r²SCAN+U single point, 9 runs: from 7 s (18 atoms, 75 k-points, light settings) to 1.9 min (18 atoms, 192 k-points, spin-polarised) on 4 vCPUs, summing to 4.7 min.", "r²SCAN+U single point (36 atoms, 32 k-points, spin-polarised, light settings): 9 s on 16 vCPUs (AMD EPYC).", "r²SCAN+U single point (36 atoms, 96 k-points, spin-polarised): 4 s on one H100 GPU.", "r²SCAN+U relaxation (18 atoms, 75 k-points, spin-polarised, 5 steps): 24 s on 4 vCPUs (Intel Xeon Platinum 8259CL).", "r²SCAN+U single point with band energies, 2 runs (36 atoms, 96 k-points, spin-polarised): 5 s (bands at 15 k-points) and 6 s (bands at 54 k-points) on one H100 GPU.", "r²SCAN+U single point with band energies (36 atoms, 24 k-points, bands at 13 k-points, spin-polarised): 29 s on 16 vCPUs (AMD EPYC).", "r²SCAN+U+SOC single point with band energies (36 atoms, 24 k-points, bands at 13 k-points): 19 s on one H100 GPU.", "The learned potential PET-MAD, first guess at the structure, which DFT may not use (18 atoms): 14 s on 4 vCPUs (AMD EPYC).", "r²SCAN single point, 2 runs (18 atoms): 10 s (75 k-points, spin-polarised) and 14 s (192 k-points) on 4 vCPUs (AMD EPYC).", "r²SCAN relaxation (18 atoms, 75 k-points, 6 steps): 13 s on 4 vCPUs (AMD EPYC).", "r²SCAN single point with band energies (18 atoms, 192 k-points, bands at 59 k-points): 8 s on 16 vCPUs (AMD EPYC).", "r²SCAN single point with band energies, 2 runs (18 atoms, 192 k-points): 12 s (bands at 10 k-points) and 12 s (bands at 7 k-points) on 4 vCPUs (AMD EPYC).", "The learned potential PET-OMat, relaxations of the shaken end members, with the choice of their supercell (108 atoms): 64 s on 4 vCPUs (AMD EPYC).", "icet and the learned potential PET-OMat, search for a special quasirandom structure, and its relaxation to start DFT from (108 atoms): 56 s on 4 vCPUs (AMD EPYC).", "r²SCAN+U relaxation (108 atoms, 12 k-points, spin-polarised, 5 steps): 3.6 min on 16 vCPUs (AMD EPYC).", "r²SCAN+U single point (108 atoms, 45 k-points, spin-polarised): 6.2 min on 16 vCPUs (AMD EPYC).", "r²SCAN+U single point with band energies, 3 runs (108 atoms, 45 k-points, spin-polarised): from 8.0 min (bands at 30 k-points) to 11 min (bands at 53 k-points) on 16 vCPUs (AMD EPYC), summing to 28 min.", "HSE06 single point with band energies (108 atoms, 8 k-points, bands at 2 k-points, spin-polarised): 7.3 min on 32 vCPUs (AMD EPYC).", "Together these used 15 vCPU-hours and 34 s of an H100.", "Of these, the runs added for a random alloy's supercell (methods run: r²SCAN+U, a learned potential, r²SCAN, HSE06) used 15 vCPU-hours and 15 s of an H100.", "A calculation may also rest on runs that weren't added for it.", "Its runs, timed or not, include those on its pure end members."]}}